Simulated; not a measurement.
{"formula": "BaPtCl4", "space_group": "I-4m2", "property": "band gap", "method": {"name": "HSE06, without phonons or spin–orbit coupling, but for the values that name the coupling", "program": "dft", "known_error": "We have no test on such crystals, and in our tests on nine compounds of Pd, Pt or Ir without moments, none an oxide, fluoride or chloride, HSE06 missed the measured gap by 0.3 eV on average, either way."}, "notes": ["If this gap lies between the filled and the empty d levels of Pt, excitations within that shell can absorb light far below it.", "The change that spin–orbit coupling makes to the gap is from HSE06 made self-consistent with it.", "Coordinates of k are in the reciprocal axes of the conventional cell."], "structure": {"cell": {"a": 6.97, "c": 7.698}, "sites": [["Ba", "2a", 0, 0, 0], ["Pt", "2c", 0, 0.5, 0.25], ["Cl", "8h", 0.2344, 0.7344, 0.25]], "relaxed_in": "r²SCAN+rVV10", "starting_structure": "a calculated one from the Alexandria database"}, "values": {"band_gap_eV": 3.46, "gap_type": "indirect", "valence_top_at": "zone-boundary point k = (0.5, 0.5, 0)", "conduction_bottom_at": "zone-boundary point k = (0.5, 0.5, 0.5)", "least_direct_gap_eV": 3.51, "least_direct_gap_at": "zone-boundary point k = (0.5, 0.5, 0)", "band_gap_with_spin_orbit_eV": 3.27, "least_direct_gap_with_spin_orbit_eV": 3.34}, "ground_state": {"method": "r²SCAN+rVV10", "program": "dft", "energy_above_hull_meV_per_atom": 77, "band_gap_eV": 2.22, "band_gap_with_spin_orbit_eV": 2.01, "magnetic_order": "none"}, "notes_on_the_results": {"notes": ["The remaining notes are on the crystal's structure and ground state.", "Another structure of this formula, one built by analogy in space group Pbcn, lies 41 meV per atom below the crystal."]}, "run_times": {"this_property": ["HSE06 single point with band energies, 2 runs (6 atoms): 9 s (3×3×3 k-mesh, bands at 3 k-points) and 17 s (75 k-points, bands at 5 k-points) on 16 vCPUs (Intel Xeon).", "HSE06+SOC single point with band energies (6 atoms, 3×3×3 k-mesh, bands at 3 k-points): 81 s on 16 vCPUs (Intel Xeon).", "Together these used 29 vCPU-minutes."]}}